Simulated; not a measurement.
{"formula": "SnS2", "space_group": "P-3m1", "property": "the band gap in LAK, TASK, mTASK or HLE17, semilocal stand-ins for a hybrid", "method": {"name": "a meta-GGA made for gaps, starting from the crystal as relaxed in r²SCAN+rVV10", "program": "VASP 6.6.1", "settings": {"functional": "LAK"}, "run_in": "LAK", "in_general": "Each meta-GGA is self-consistent on the ground state's structure and magnetic order, without spin–orbit coupling. In our tests against measured gaps, mean errors for s–p semiconductors and wide-gap insulators were: TASK +0.1 and −0.5 eV, mTASK +0.4 and +0.5, LAK −0.2 and −2.4, HLE17 −0.3 and −1.7, and r²SCAN −0.6 and −2.5. All were low for oxides with empty d shells, and TASK averaged −0.7 in oxides and fluorides. VASP gives the levels, and our own scripts find the band edges. Any check in GPAW calls Libxc through a wrapper of our own for LAK and HLE17, and makes some of its PAW files afresh."}, "structure": {"cell": {"a": 3.661, "c": 5.965}, "sites": [["Sn", "1a", 0, 0, 0], ["S", "2d", "1/3", "2/3", 0.2455]], "relaxed_in": "r²SCAN+rVV10", "starting_structure": "a measured one from the Crystallography Open Database"}, "values": {"band_gap_in_LAK_in_eV": 2.12, "excess_of_the_least_direct_gap_over_the_band_gap_in_LAK_in_eV": 0.47}, "notes_on_the_results": {"notes": ["Band gap in LAK, by VASP, on the structure that r²SCAN+rVV10 gave: 2.12 eV, indirect, from Γ to a point near k = (0, 0.47, 0.31). The least direct gap is 2.59 eV, at a point near k = (0, 0.46, 0.22). Here k is in the reciprocal axes of the conventional cell.", "Band gap in r²SCAN+rVV10 itself, by our DFT code in the ground state: 1.73 eV, indirect, from a point near k = (0.09, 0.09, 0) to a point near k = (0, 0.47, 0.31)."]}, "run_times": {"this_calculation": ["VASP, LAK ground state and band-edge search (3 atoms, 196 k-points): 43 s on 16 vCPUs (AMD EPYC)."]}}